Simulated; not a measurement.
{"formula": "Bi2Te2O5(TeO3)2", "space_group": "P2_1/c", "property": "elastic stiffness", "method": {"name": "r²SCAN, from the stresses under strains of about 1% with the atoms relaxed, at 0 K", "program": "dft", "known_error": "In our tests of r²SCAN on semiconductors and insulators without moments, the bulk modulus was typically 6% from the measured one (167 crystals), and the shear modulus 4%, mostly too high (57)."}, "notes": ["The constants are the independent ones, in Voigt's notation, with x along a and y in the plane of a and b.", "The first three moduli are a polycrystal's, as Hill's means of Reuss's and Voigt's bounds, and they give the sound speeds and the Debye temperature. The hydrostatic bulk modulus is a single crystal's, in the limit of zero pressure. The minimum conductivity is Cahill's estimate of what vibrations alone would carry in the same solid fully disordered, at high temperature, and isn't the crystal's.", "An elastically stable crystal can still have unstable vibrations.", "The values leave out spin–orbit coupling.", "The remaining notes are on the crystal's structure and ground state.", "Without spin–orbit coupling, the gap in r²SCAN of a compound of Pb, Bi or Po can be far wider than the real one, as it is in PbTe and Bi₂Te₃.", "With spin–orbit coupling a gap in r²SCAN is usually too narrow, so it needn't be nearer the real one than the gap without."], "caution": "The crystal's structure or ground state is in some doubt; see the notes after the results.", "values": {"bulk_modulus_GPa": 40.5, "shear_modulus_GPa": 25.7, "young_modulus_GPa": 63.7, "poisson_ratio": 0.24, "elastically_stable": true, "elastic_constants_GPa": {"C11": 86.4, "C12": 27.7, "C13": 15.5, "C22": 77.2, "C23": 23.0, "C33": 73.9, "C44": 22.4, "C55": 20.7, "C66": 37.1, "C15": -5.4, "C25": 11.9, "C35": 5.1, "C46": 4.8}, "density_g_per_cm3": 6.9, "hydrostatic_bulk_modulus_GPa": 39.9, "bulk_modulus_bounds_GPa": [39.9, 41.1], "shear_modulus_bounds_GPa": [24.0, 27.5], "universal_anisotropy_index": 0.74, "bulk_over_shear_modulus": 1.57, "young_moduli_along_x_y_z_GPa": [70.5, 56.4, 66.0], "linear_compressibilities_along_x_y_z_per_TPa": [6.75, 8.44, 9.87], "longitudinal_sound_speed_km_per_s": 3.29, "transverse_sound_speed_km_per_s": 1.93, "mean_sound_speed_km_per_s": 2.14, "debye_temperature_K": 255, "minimum_lattice_thermal_conductivity_W_per_m_K": 0.64}, "measured": ["Measured on Bi2Te4O11 (chekhovichite, P21): density 7.005 g/cm³ (from X-ray cell).", "Measured on Bi2Te4O11 (chekhovichite, P21): density 6.88 g/cm³ (measured specific gravity)."], "structure": {"cell": {"a": 7.019, "b": 8.015, "c": 19.64, "beta": 105.76}, "sites": [["Bi", "4e", 0.143, 0.1183, 0.0778], ["Bi", "4e", 0.347, 0.6106, 0.915], ["Te", "4e", 0.0351, 0.1643, 0.2542], ["Te", "4e", 0.1827, 0.6431, 0.0722], ["Te", "4e", 0.3395, 0.1197, 0.926], ["Te", "4e", 0.4874, 0.0846, 0.7424], ["O", "4e", 0.0571, 0.6762, 0.9702], ["O", "4e", 0.0637, 0.6466, 0.3444], ["O", "4e", 0.0991, 0.0717, 0.958], ["O", "4e", 0.2062, 0.5226, 0.7666], ["O", "4e", 0.2077, 0.154, 0.7493], ["O", "4e", 0.2439, 0.169, 0.3925], ["O", "4e", 0.321, 0.6544, 0.5836], ["O", "4e", 0.3673, 0.519, 0.0373], ["O", "4e", 0.3856, 0.6033, 0.1885], ["O", "4e", 0.4616, 0.1724, 0.0218], ["O", "4e", 0.4765, 0.224, 0.6649]], "relaxed_in": "r²SCAN", "starting_structure": "a measured one from the Crystallography Open Database"}, "ground_state": {"method": "r²SCAN", "program": "dft", "energy_above_hull_meV_per_atom": 0, "magnetic_order": "none"}, "notes_on_the_results": {"notes": ["The remaining notes are on the crystal's structure and ground state.", "The ground state's band edges weren't searched for again with spin–orbit coupling, so its gap with that may be too wide."]}, "run_times": {"this_property": ["r²SCAN relaxation in a fixed cell for the elastic constants, 9 runs (68 atoms, 24 k-points): from 96 s (6 steps) to 4.3 min (9 steps) on 16 vCPUs (AMD EPYC), summing to 25 min."]}}